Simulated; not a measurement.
{"formula": "AgSnTeSe4", "space_group": "Imma", "property": "electric field gradients and quadrupole couplings", "method": {"name": "r²SCAN+rVV10", "program": "dft", "known_error": "In our tests on 74 crystals, 83 quadrupole couplings of various elements lay typically 10% from the measured ones, and within 25% four times in five, though small ones can be far off."}, "notes": ["The gradients are for atoms at rest. Vzz is the tensor's principal value of largest size. A site's number counts its element's sites in the structure's order.", "Spin–orbit coupling is left out, which can move the gradients at and beside Sn and Te. In our tests it moved some heavy elements' by next to nothing, and Bi's in Bi₂Se₃ by over half."], "caution": "Some of these results are doubtful; see the notes after them.", "structure": {"cell": {"a": 8.097, "b": 8.717, "c": 10.645}, "sites": [["Ag", "4e", 0, 0.25, 0.6463], ["Sn", "4c", 0.25, 0.25, 0.25], ["Te", "4a", 0, 0, 0], ["Se", "8h", 0, 0.0286, 0.2622], ["Se", "8i", 0.2279, 0.25, -0.0119]], "relaxed_in": "r²SCAN+rVV10", "starting_structure": "a calculated one from the Alexandria database"}, "values": {"sites": {"Ag": {"Vzz_1e21_V_per_m2": 3.31, "asymmetry": 0.82, "Vzz_axis": "along c"}, "Sn": {"Vzz_1e21_V_per_m2": -2.1, "asymmetry": 0.72}, "Te": {"Vzz_1e21_V_per_m2": -24.2, "asymmetry": 0.36}, "Se1": {"Vzz_1e21_V_per_m2": 3.18, "asymmetry": 0.15}, "Se2": {"Vzz_1e21_V_per_m2": 10.7, "asymmetry": 0.94}}}, "ground_state": {"method": "r²SCAN+rVV10", "program": "dft", "energy_above_hull_meV_per_atom": 89, "magnetic_order": "none"}, "notes_on_the_results": {"notes": ["By Löwdin's projections, Ag's d orbitals hold 9.85 electrons, and dxy + dx²−y² − (dxz + dyz)/2 − dz² is −0.02, with z along the axis of Vzz. These counts move charge from anions to cations, so they compare only between sites with like neighbours, and to about 0.03 electron. A positive imbalance makes Vzz more positive, but uneven p orbitals, which aren't counted, often outweigh it.", "At Sn, Te, Se1 and Se2, a coarser mesh of k-points may change the gradient by up to a quarter, or by 0.04 × 10²¹ V/m² where it is small.", "Where the asymmetry is near 1, Vzz's sign and axis say little."]}, "run_times": {"this_property": ["r²SCAN+rVV10 single point with electric field gradients, 2 runs (14 atoms): 25 s (288 k-points) and 29 s (8×8×8 k-mesh) on 16 vCPUs (AMD EPYC).", "r²SCAN+rVV10 single point (14 atoms, 288 k-points): 29 s on 16 vCPUs (AMD EPYC).", "Together these used 22 vCPU-minutes."]}}